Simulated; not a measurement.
{"material": "YInO₃/LaSc₀.₅Lu₀.₅O₃ on KNbO₃(001)", "family": "junctions of perovskite oxides", "design": {"substrate": "KNbO3", "face": "001", "first": "YInO3", "second": "LaSc0.5Lu0.5O3"}, "junction": "YInO₃/LaSc₀.₅Lu₀.₅O₃ on KNbO₃(001)", "structure": "perovskite", "substrate": "KNbO₃", "face": "(001)", "method": {"program": "dft", "version": "0.2.0 for most permittivities and relaxations of superlattices for the spin–orbit shift of a valence edge with Lu 4f", "settings": "PAW at 520 eV. Each layer is relaxed in r²SCAN as a strained bulk crystal. Its band edges are those of a dielectric-dependent hybrid, which is PBE0 with its share of exact exchange set once to the inverse of the layer's electronic permittivity in r²SCAN. r²SCAN adds the shifts from a finer k-mesh and from spin–orbit coupling. The potentials at the atoms of an r²SCAN superlattice line up the two layers, whose middles are held while the interfaces relax, and the barriers are the mean of its two interfaces'. Its mesh is 2×2×2 wherever r²SCAN's shifts on that are within 0.02 eV of those on the hybrids' usual mesh."}, "check_against_measurements": {"summary": "The barrier for holes was compared with five measured junctions (Schafranek et al., 2011; Treske et al., 2015; Baniecki et al., 2017; Kim et al., 2019; Hoffmann et al., 2026), which are too few for a verdict. Two of the five are photoemission values that their authors think 0.3 and 0.4 eV too small, and two more junctions were left out since laboratories disagree. Its mean error was 0.58 eV in a value, more than the measured values' mean size of 0.34 eV, and 0.43 eV in a change between two junctions, which beats predicting no change (0.73 eV) only through one of the five. Two barriers calculated as 1.1 eV were measured as 0.16 and 0.30 eV, and one calculated as −0.54 eV as 0.15 eV. HSE06, which hadn't been chosen beforehand, did better on the same five, with 0.37 eV in a value and 0.16 eV in a change. The barrier for electrons did worse than predicting no change, with a mean error of 1.2 eV on six junctions, whose values were derived from valence offsets and gaps, or from tunnelling fits that their authors call underestimates (Kim et al., 2017 and 2019; Cho et al., 2021). Alloys and the gaps are unchecked.", "properties": {"barrier for holes": {"bar": "missed, with too few cases, an error in a change of 0.43 eV, against a bar of 0.35 and 0.73 for predicting no change, and an error in a value of 0.58 eV, against a bar of 0.17", "least_change_taken_as_resolved": "0.75 eV"}}, "failed": {"barrier for electrons": "an error in a change of 0.83 eV, against a bar of 0.13 and 0.27 for predicting no change"}}, "warnings": "An alloy is one small ordered cell, the interfaces are undoped, and the atoms don't vibrate. Whether a layer could be grown, or would relax its strain, separate or take another structure, is untested. Each bulk layer keeps a centre of inversion, so a ferroelectric is calculated unpolarised. The superlattice's free planes can polarise. In five junctions with a titanate, barring their moves in the plane changed the r²SCAN line-up by up to 0.05 eV. Relaxed in the DFT code's r²SCAN, eleven alloys' lattice constants lay from 0.1% below to 0.8% above the interpolated ones, so an alloy's strains can be out by that much. Two B cations in equal amounts are in rock-salt order, whose gap may be far from a random alloy's. The layers share an AO plane at one interface and a BO₂ plane at the other, and the barriers are the mean of the two. Those planes leave no charge even where the cations' valences differ, so any electron gas is left out.", "definitions": "The barrier for electrons is the second layer's conduction edge less the first's, and that for holes is the first's valence edge less the second's. Of the four methods, the last is the result. The substrate only sets the lattice in the plane. Strain is positive under tension, against a lattice that in an alloy is interpolated linearly between calculated ones.", "barriers_from_the_first_layer_into_the_second_eV": {"r²SCAN": {"electrons": 1.255, "holes": -0.149}, "HSE06": {"electrons": 1.74, "holes": 0.103}, "dielectric-dependent hybrid": {"electrons": 1.69, "holes": -0.007}, "that hybrid with spin–orbit coupling": {"electrons": 1.695, "holes": -0.031}}, "calculated_alignment": "between straddling and staggered, as one barrier is under 0.1 eV", "layers": [{"material": "YInO₃", "is_an_ordered_model_of_an_alloy": false, "strains_along_the_cell_vectors_in_the_plane_percent": [-0.42, -0.42], "principal_strains_in_the_plane_percent": [-0.42, -0.42], "strain_along_the_growth_percent": 1.22, "mean_bonds_A": {"In–O": 2.165}, "mean_B_O_B_angles_degrees": {"in the plane": 138.2, "across the plane": 132.6}, "electronic_permittivity_r2scan": 4.22, "share_of_exact_exchange": 0.237, "orbitals_of_the_edges_r2scan": {"valence": {"O 2p": 0.941, "In 4d": 0.055}, "conduction": {"O 2s": 0.268, "O 2p": 0.133, "In 5s": 0.339, "Y 4s": 0.01, "Y 5s": 0.247}}, "gap_eV": {"r²SCAN": 3.37, "HSE06": 4.219, "dielectric-dependent hybrid": 4.822, "that hybrid with spin–orbit coupling": 4.822}, "structure_before_relaxing_A": {"symbols": ["O", "O", "O", "O", "O", "O", "O", "O", "O", "O", "O", "O", "In", "In", "In", "In", "Y", "Y", "Y", "Y"], "cell": [[5.652, 0.0, 0.0], [0.0, 5.652, 0.0], [0.0, 0.0, 8.047434]], "positions": [[1.2717, 1.5543, -0.201188], [4.0977, 1.2717, 0.201188], [1.5543, 4.3803, -0.201188], [4.3803, 4.0977, 0.201188], [0.282597, 0.0, 2.011858], [2.543403, 2.826, 2.011858], [1.2717, 1.5543, 4.224905], [4.0977, 1.2717, 3.822529], [1.5543, 4.3803, 4.224905], [4.3803, 4.0977, 3.822529], [-0.282597, 0.0, 6.035575], [3.108597, 2.826, 6.035575], [0.0, 0.0, 0.0], [2.826, 2.826, 0.0], [0.0, 0.0, 4.023717], [2.826, 2.826, 4.023717], [2.826, 0.0, 2.011858], [0.0, 2.826, 2.011858], [2.826, 0.0, 6.035575], [0.0, 2.826, 6.035575]]}, "structure_after_relaxing_A": {"symbols": ["O", "O", "O", "O", "O", "O", "O", "O", "O", "O", "O", "O", "In", "In", "In", "In", "Y", "Y", "Y", "Y"], "cell": [[5.652, 0.0, 0.0], [0.0, 5.652, 0.0], [0.0, 0.0, 8.125139]], "positions": [[1.083028, 1.740188, 7.520854], [3.909028, 1.085812, 0.604285], [1.742972, 4.566188, 7.520854], [4.568972, 3.911812, 0.604285], [0.803907, 0.38729, 2.031285], [2.022093, 3.21329, 2.031285], [1.083028, 1.740188, 4.666855], [3.909028, 1.085812, 3.458284], [1.742972, 4.566188, 4.666855], [4.568972, 3.911812, 3.458284], [4.848093, -0.38729, 6.093854], [3.629907, 2.43871, 6.093854], [-0.0, -0.0, -0.0], [2.826, 2.826, -0.0], [0.0, -0.0, 4.06257], [2.826, 2.826, 4.06257], [2.935429, -0.32874, 2.031285], [-0.109429, 2.49726, 2.031285], [2.716571, 0.32874, 6.093854], [0.109429, 3.15474, 6.093854]]}}, {"material": "LaSc₀.₅Lu₀.₅O₃", "is_an_ordered_model_of_an_alloy": true, "strains_along_the_cell_vectors_in_the_plane_percent": [-2.95, -2.95], "principal_strains_in_the_plane_percent": [-2.95, -2.95], "strain_along_the_growth_percent": 2.85, "mean_bonds_A": {"Sc–O": 2.093, "Lu–O": 2.177}, "warning": "The check against measurements took every spin–orbit shift from r²SCAN, so it doesn't test this layer's valence edge's, which is the hybrid's own.", "spin_orbit_shift_of_the_valence_edge": {"method": "the dielectric-dependent hybrid, in the DFT code's", "k_mesh": [2, 2, 2], "eV": 0.025}, "mean_B_O_B_angles_degrees": {"in the plane": 144.1, "across the plane": 147.8}, "electronic_permittivity_r2scan": 4.53, "share_of_exact_exchange": 0.221, "orbitals_of_the_edges_r2scan": {"valence": {"O 2p": 0.725, "Lu 4f": 0.233, "La 5p": 0.007, "La 5d": 0.023, "La 4f": 0.006}, "conduction": {"O 2p": 0.027, "Sc 3d": 0.357, "Lu 5d": 0.161, "La 5d": 0.122, "La 4f": 0.332}}, "gap_eV": {"r²SCAN": 4.476, "HSE06": 6.063, "dielectric-dependent hybrid": 6.505, "that hybrid with spin–orbit coupling": 6.486}, "structure_before_relaxing_A": {"symbols": ["O", "O", "O", "O", "O", "O", "O", "O", "O", "O", "O", "O", "Sc", "Lu", "Lu", "Sc", "La", "La", "La", "La"], "cell": [[5.652, 0.0, 0.0], [0.0, 5.652, 0.0], [0.0, 0.0, 8.385479]], "positions": [[1.2717, 1.5543, -0.209647], [4.0977, 1.2717, 0.209647], [1.5543, 4.3803, -0.209647], [4.3803, 4.0977, 0.209647], [0.282587, 0.0, 2.09637], [2.543413, 2.826, 2.09637], [1.2717, 1.5543, 4.402386], [4.0977, 1.2717, 3.983093], [1.5543, 4.3803, 4.402386], [4.3803, 4.0977, 3.983093], [-0.282587, 0.0, 6.289109], [3.108587, 2.826, 6.289109], [0.0, 0.0, 0.0], [2.826, 2.826, 0.0], [0.0, 0.0, 4.192739], [2.826, 2.826, 4.192739], [2.826, 0.0, 2.09637], [0.0, 2.826, 2.09637], [2.826, 0.0, 6.289109], [0.0, 2.826, 6.289109]]}, "structure_after_relaxing_A": {"symbols": ["O", "O", "O", "O", "O", "O", "O", "O", "O", "O", "O", "O", "Sc", "Lu", "Lu", "Sc", "La", "La", "La", "La"], "cell": [[5.652, 0.0, 0.0], [0.0, 5.652, 0.0], [0.072323, 0.0, 8.47073]], "positions": [[1.153822, 1.677314, 7.975562], [3.994472, 1.0985, 0.506718], [1.729851, 4.5535, 7.964013], [4.570501, 3.974686, 0.495169], [0.601851, 0.181709, 2.078698], [2.26031, 3.007709, 2.156667], [1.204633, 1.7275, 4.742083], [3.94366, 1.148686, 3.740196], [1.780663, 4.503314, 4.730534], [4.51969, 3.9245, 3.728648], [5.122472, -0.181709, 6.392032], [3.464013, 2.644291, 6.314064], [-0.0, 0.0, 0.0], [2.826, 2.826, -0.0], [0.036162, 0.0, 4.235365], [2.862162, 2.826, 4.235365], [2.923931, -0.235792, 2.128965], [-0.06177, 2.590208, 2.1064], [2.800392, 0.235792, 6.341766], [0.134093, 3.061792, 6.36433]]}}], "superlattice": {"thicknesses_A": {"LaSc₀.₅Lu₀.₅O₃": 23.3, "YInO₃": 26.4}, "atoms_held": [1, 3, 6, 8, 11, 14, 17, 20, 23, 26, 29, 31, 34, 36, 39, 42, 45, 48, 51, 53, 56, 59, 63, 66, 70, 73, 76, 79, 82, 85, 89, 92, 95, 98, 102, 105, 108, 111, 115, 118], "structure_before_relaxing_A": {"symbols": ["O", "O", "O", "O", "O", "O", "O", "O", "O", "O", "O", "O", "O", "O", "O", "O", "O", "O", "O", "O", "O", "O", "O", "O", "O", "O", "O", "O", "O", "O", "O", "O", "O", "Sc", "Sc", "Sc", "Lu", "Lu", "Lu", "Lu", "Lu", "Sc", "Sc", "Sc", "La", "La", "La", "La", "La", "La", "La", "La", "La", "La", "La", "O", "O", "O", "O", "O", "O", "O", "O", "O", "O", "O", "O", "O", "O", "O", "O", "O", "O", "O", "O", "O", "O", "O", "O", "O", "O", "O", "O", "O", "O", "O", "O", "O", "O", "O", "O", "O", "O", "O", "In", "In", "In", "In", "In", "In", "In", "In", "In", "In", "In", "In", "In", "Y", "Y", "Y", "Y", "Y", "Y", "Y", "Y", "Y", "Y", "Y", "Y", "Y"], "cell": [[5.652, 0.0, 0.0], [0.0, 5.652, 0.0], [0.198888, 0.0, 49.701209]], "positions": [[1.280387, 1.677314, 49.206041], [1.153822, 1.677314, 7.975562], [1.226145, 1.677314, 16.446292], [4.066795, 1.0985, 8.977448], [4.139118, 1.0985, 17.448178], [1.856416, 4.5535, 49.194492], [1.729851, 4.5535, 7.964013], [1.802174, 4.5535, 16.434743], [4.642824, 3.974686, 8.965899], [4.715147, 3.974686, 17.436629], [0.601851, 0.181709, 2.078698], [0.674174, 0.181709, 10.549428], [0.746497, 0.181709, 19.020158], [2.26031, 3.007709, 2.156667], [2.332633, 3.007709, 10.627397], [2.404956, 3.007709, 19.098127], [1.204633, 1.7275, 4.742083], [1.276956, 1.7275, 13.212813], [1.349279, 1.7275, 21.683543], [3.94366, 1.148686, 3.740196], [4.015983, 1.148686, 12.210926], [4.088306, 1.148686, 20.681656], [1.780663, 4.503314, 4.730534], [1.852986, 4.503314, 13.201264], [1.925309, 4.503314, 21.671994], [4.51969, 3.9245, 3.728648], [4.592013, 3.9245, 12.199378], [4.664336, 3.9245, 20.670108], [5.122472, 5.470291, 6.392032], [5.194795, 5.470291, 14.862762], [3.464013, 2.644291, 6.314064], [3.536336, 2.644291, 14.784794], [3.608659, 2.644291, 23.255524], [-0.0, -0.0, -0.0], [0.072323, -0.0, 8.47073], [0.144646, -0.0, 16.94146], [2.898323, 2.826, 8.47073], [2.970646, 2.826, 16.94146], [0.036162, -0.0, 4.235365], [0.108485, -0.0, 12.706095], [0.180808, -0.0, 21.176825], [2.862162, 2.826, 4.235365], [2.934485, 2.826, 12.706095], [3.006808, 2.826, 21.176825], [2.923931, 5.416208, 2.128965], [2.996254, 5.416208, 10.599695], [3.068577, 5.416208, 19.070425], [5.59023, 2.590208, 2.1064], [5.662553, 2.590208, 10.57713], [0.082876, 2.590208, 19.04786], [2.800392, 0.235792, 6.341766], [2.872715, 0.235792, 14.812496], [0.134093, 3.061792, 6.36433], [0.206416, 3.061792, 14.83506], [0.278739, 3.061792, 23.30579], [1.281916, 1.740188, 24.721507], [1.281916, 1.740188, 32.846646], [1.281916, 1.740188, 40.971785], [4.107916, 1.085812, 25.930077], [4.107916, 1.085812, 34.055216], [4.107916, 1.085812, 42.180355], [3.909028, 1.085812, 0.604285], [1.94186, 4.566188, 24.721507], [1.94186, 4.566188, 32.846646], [1.94186, 4.566188, 40.971785], [4.76786, 3.911812, 25.930077], [4.76786, 3.911812, 34.055216], [4.76786, 3.911812, 42.180355], [4.568972, 3.911812, 0.604285], [1.002795, 0.38729, 27.357077], [1.002795, 0.38729, 35.482216], [1.002795, 0.38729, 43.607355], [2.220981, 3.21329, 27.357077], [2.220981, 3.21329, 35.482216], [2.220981, 3.21329, 43.607355], [1.281916, 1.740188, 29.992647], [1.281916, 1.740188, 38.117786], [1.281916, 1.740188, 46.242925], [4.107916, 1.085812, 28.784076], [4.107916, 1.085812, 36.909215], [4.107916, 1.085812, 45.034354], [1.94186, 4.566188, 29.992647], [1.94186, 4.566188, 38.117786], [1.94186, 4.566188, 46.242925], [4.76786, 3.911812, 28.784076], [4.76786, 3.911812, 36.909215], [4.76786, 3.911812, 45.034354], [5.046981, 5.26471, 23.294507], [5.046981, 5.26471, 31.419646], [5.046981, 5.26471, 39.544785], [5.046981, 5.26471, 47.669924], [3.828795, 2.43871, 31.419646], [3.828795, 2.43871, 39.544785], [3.828795, 2.43871, 47.669924], [0.198888, -0.0, 25.325792], [0.198888, -0.0, 33.450931], [0.198888, -0.0, 41.57607], [3.024888, 2.826, 25.325792], [3.024888, 2.826, 33.450931], [3.024888, 2.826, 41.57607], [2.826, 2.826, -0.0], [0.198888, -0.0, 29.388362], [0.198888, -0.0, 37.513501], [0.198888, -0.0, 45.63864], [3.024888, 2.826, 29.388362], [3.024888, 2.826, 37.513501], [3.024888, 2.826, 45.63864], [3.134317, 5.32326, 27.357077], [3.134317, 5.32326, 35.482216], [3.134317, 5.32326, 43.607355], [5.741459, 2.49726, 27.357077], [5.741459, 2.49726, 35.482216], [5.741459, 2.49726, 43.607355], [2.915459, 0.32874, 23.294507], [2.915459, 0.32874, 31.419646], [2.915459, 0.32874, 39.544785], [2.915459, 0.32874, 47.669924], [0.308317, 3.15474, 31.419646], [0.308317, 3.15474, 39.544785], [0.308317, 3.15474, 47.669924]]}, "structure_after_relaxing_A": {"symbols": ["O", "O", "O", "O", "O", "O", "O", "O", "O", "O", "O", "O", "O", "O", "O", "O", "O", "O", "O", "O", "O", "O", "O", "O", "O", "O", "O", "O", "O", "O", "O", "O", "O", "Sc", "Sc", "Sc", "Lu", "Lu", "Lu", "Lu", "Lu", "Sc", "Sc", "Sc", "La", "La", "La", "La", "La", "La", "La", "La", "La", "La", "La", "O", "O", "O", "O", "O", "O", "O", "O", "O", "O", "O", "O", "O", "O", "O", "O", "O", "O", "O", "O", "O", "O", "O", "O", "O", "O", "O", "O", "O", "O", "O", "O", "O", "O", "O", "O", "O", "O", "O", "In", "In", "In", "In", "In", "In", "In", "In", "In", "In", "In", "In", "In", "Y", "Y", "Y", "Y", "Y", "Y", "Y", "Y", "Y", "Y", "Y", "Y", "Y"], "cell": [[5.652, 0.0, 0.0], [0.0, 5.652, 0.0], [0.198888, 0.0, 49.701209]], "positions": [[1.293629, 1.704951, 49.181793], [1.153822, 1.677314, 7.975562], [1.221015, 1.680357, 16.455272], [4.066795, 1.0985, 8.977448], [4.130933, 1.092504, 17.43576], [1.879675, 4.562672, 49.190271], [1.729851, 4.5535, 7.964013], [1.800239, 4.552895, 16.429534], [4.642824, 3.974686, 8.965899], [4.717884, 3.969212, 17.424713], [0.569793, 0.180058, 2.056775], [0.674174, 0.181709, 10.549428], [0.745325, 0.172322, 19.017753], [2.269675, 3.006179, 2.141423], [2.332633, 3.007709, 10.627397], [2.410419, 3.021526, 19.106314], [1.195707, 1.727476, 4.726122], [1.276956, 1.7275, 13.212813], [1.392362, 1.699493, 21.688375], [3.92329, 1.127701, 3.736226], [4.015983, 1.148686, 12.210926], [4.105118, 1.157366, 20.646017], [1.780576, 4.502144, 4.709042], [1.852986, 4.503314, 13.201264], [1.974827, 4.548518, 21.729659], [4.533344, 3.902219, 3.736789], [4.592013, 3.9245, 12.199378], [4.710512, 3.897052, 20.674135], [5.12191, 5.468433, 6.386319], [5.194795, 5.470291, 14.862762], [3.458938, 2.640031, 6.307998], [3.536336, 2.644291, 14.784794], [3.657187, 2.493758, 23.211921], [-0.029533, 0.01657, -0.021977], [0.072323, 0.0, 8.47073], [0.142351, -0.003653, 16.938447], [2.898323, 2.826, 8.47073], [2.969403, 2.828323, 16.94218], [0.025055, -0.00332, 4.227397], [0.108485, 0.0, 12.706095], [0.175584, 0.001869, 21.183067], [2.86612, 2.817632, 4.227863], [2.934485, 2.826, 12.706095], [3.026925, 2.839542, 21.187607], [2.899133, 5.40226, 2.11107], [2.996254, 5.416208, 10.599695], [3.065925, 5.423611, 19.070069], [5.601198, 2.590085, 2.101529], [5.662553, 2.590208, 10.57713], [0.087031, 2.580606, 19.028789], [2.795839, 0.230996, 6.332368], [2.872715, 0.235792, 14.812496], [0.132384, 3.058812, 6.357078], [0.206416, 3.061792, 14.83506], [0.277379, 3.079695, 23.251351], [1.399496, 1.637053, 24.702462], [1.281916, 1.740188, 32.846646], [1.286886, 1.73937, 40.974001], [4.209975, 1.13541, 25.979053], [4.107916, 1.085812, 34.055216], [4.11905, 1.095406, 42.187796], [3.931163, 1.071069, 0.465559], [2.02893, 4.59465, 24.744084], [1.94186, 4.566188, 32.846646], [1.939056, 4.563167, 40.971266], [4.821439, 3.886826, 25.887135], [4.76786, 3.911812, 34.055216], [4.761622, 3.922255, 42.192718], [4.589366, 3.949954, 0.498064], [1.022323, 0.382523, 27.379142], [1.002795, 0.38729, 35.482216], [1.021674, 0.396168, 43.629905], [2.22299, 3.216912, 27.340586], [2.220981, 3.21329, 35.482216], [2.216552, 3.223912, 43.629909], [1.247695, 1.755388, 29.973278], [1.281916, 1.740188, 38.117786], [1.307624, 1.725966, 46.316651], [4.079502, 1.075051, 28.807362], [4.107916, 1.085812, 36.909215], [4.142093, 1.110814, 45.029253], [1.90712, 4.549364, 30.01794], [1.94186, 4.566188, 38.117786], [1.939375, 4.552884, 46.32734], [4.726872, 3.935913, 28.74761], [4.76786, 3.911812, 36.909215], [4.761347, 3.93538, 45.03968], [5.087153, 5.429032, 23.274681], [5.036625, 5.261236, 31.423384], [5.046981, 5.26471, 39.544785], [5.078902, 5.290012, 47.711419], [3.818754, 2.442025, 31.413819], [3.828795, 2.43871, 39.544785], [3.83185, 2.454806, 47.670307], [0.245712, -0.023113, 25.343222], [0.198888, 0.0, 33.450931], [0.207779, 0.001888, 41.587579], [3.045609, 2.813365, 25.323964], [3.024888, 2.826, 33.450931], [3.022364, 2.828894, 41.586224], [2.851104, 2.846492, -0.012227], [0.186087, -0.005075, 29.39297], [0.198888, 0.0, 37.513501], [0.217113, 0.003076, 45.669341], [3.007224, 2.83107, 29.382561], [3.024888, 2.826, 37.513501], [3.023987, 2.82772, 45.657554], [3.14908, 5.33104, 27.323152], [3.134317, 5.32326, 35.482216], [3.159434, 5.330055, 43.622576], [5.737308, 2.485709, 27.385306], [5.741459, 2.49726, 35.482216], [5.729879, 2.500887, 43.622332], [2.907067, 0.321426, 23.204679], [2.913562, 0.32755, 31.410513], [2.915459, 0.32874, 39.544785], [2.92618, 0.327008, 47.752697], [0.306799, 3.155873, 31.431801], [0.308317, 3.15474, 39.544785], [0.319, 3.154761, 47.731469]]}}, "run_times": ["r²SCAN relaxation of a strained layer in the DFT code, 4 runs (20 atoms): 34 to 127 s each on 16 vCPUs (AMD EPYC, Intel Xeon).", "r²SCAN bands and permittivity of a strained layer in the DFT code, 2 runs (20 atoms): 80 to 164 s each on 16 vCPUs (AMD EPYC, Intel Xeon).", "r²SCAN, HSE06, dielectric-dependent hybrid and spin–orbit levels of a strained layer in the DFT code, 2 runs (20 atoms): 356 to 543 s each on 16 vCPUs (Intel Xeon).", "r²SCAN relaxation of the superlattice (120 atoms): 314 s on 16 vCPUs (Intel Xeon).", "r²SCAN levels of a strained layer in the DFT code, without and with spin–orbit coupling (20 atoms): 23 s on 32 vCPUs (Intel Xeon).", "dielectric-dependent hybrid levels of a strained layer in the DFT code, without and with spin–orbit coupling (20 atoms): 91 s on 32 vCPUs (Intel Xeon)."]}